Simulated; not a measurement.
{"subject": "A step of wet etching: the B–O bond of B(OH)₂–OSi(OH)₃, attacked in water by water, with 6 further water molecules", "context": "The cluster is a free molecule that stands for one site of borosilicate glass, with no lattice to hold it. The etchant is met in rinses and every aqueous bath. Clusters and etchants are crossed systematically, so this needn't be a workable etch, and one step's rate isn't a film's etch rate.", "cluster_smiles": "O[Si](O)(O)[O:2][B:1](O)O", "etchant_smiles": "[OH2:3]", "numbered_atoms": "1 is the centre, 2 leaves it, and 3 or an atom like it attacks. Protons on N, O, S and halogens are free to move, so the names are of the starting forms.", "total_charge": 0, "method": {"search": "A learned potential (OrbMol-v2), with a correction for the solvent that we fitted to DFT, searched at random for the complexes, intermediates and saddles, with protons passing directly or by way of the other molecules. It kept only paths on which the named etchant breaks the named bond, though a water may bind the centre too, and which leave the cluster's other bonds whole. So an attack by another of the molecules, on another bond or on a capping group may be faster. Most of that search ran on a quicker network that we taught to copy the potential, which then refined the lowest. All structures are closed shells, so no path by way of radicals, or of the solid's own electrons and holes, was searched.", "structures_and_vibrations": "B3LYP-D4 in PySCF, in a C-PCM continuum of water with SMD's radii (but at least 2 Å for metals), then converged the lowest candidates, followed each saddle downhill to both its ends by relaxations in short steps, and gave the vibrations, by differences of its forces. Its basis is def2-SVP on H to F, and def2-TZVP on heavier atoms without the main groups' f functions, with diffuse functions on N, chalcogens and halogens. Every structure, vibration and energy here is from DFT or beyond. ", "energies": "Final energies are single points by PySCF, in the def2-TZVPD basis with density fitting, in SMD's continuum of water at 25 °C, with SMD18's radii for Br and I and at least 2 Å for each metal. Elements past Kr have def2's scalar-relativistic core potentials, and there is no other relativity, no spin–orbit coupling and no counterpoise correction. The second continuum is C-PCM, with 1.2 times the van der Waals radii (1.32 Å for H, and at least 2.4 Å for metals) and no surface tensions. The values in a vacuum are on the same structures. There most ions with two or more negative charges don't bind their last electrons, which only the basis holds in. CCSD(T) is a composite estimate of its basis limit in a vacuum, with ωB97M-V's solvation energy added: Hartree–Fock in quadruple zeta, MP2's correlation extrapolated from triple and quadruple zeta (both by PySCF), and Psi4's DLPNO-CCSD(T) less its local MP2 in triple zeta, with its normal cut-offs, but for a tight one on pairs and looser ones on triples. The bases are jun-cc-pV(n+d)Z for H, B to F and Al to Cl, cc-pwCVnZ for the d block, and aug-cc-pwCVnZ less its highest diffuse shell for the heavier p block, with core potentials from Cu on. The d block's outer cores and the heavier p block's d shells are correlated, and other cores are frozen. On 14 small reactions of ours, the local approximation was 0.014 eV (0.6% of their mean size) from canonical CCSD(T) on average, and at most 0.04 eV (3%), and bound every complex a little too weakly.", "charges_and_bond_orders": "Charges, Wiberg's bond orders (both in intrinsic atomic orbitals) and frontier levels are ωB97M-V's in SMD. Atoms are numbered by their lines in that point's own structure, and angles are in degrees.", "free_energies": "A free energy adds to each method's energy the zero-point and thermal terms of a rigid rotor and harmonic oscillator, with Grimme's free-rotor entropy for soft modes, at 1 mol/L. Each state is the lowest arrangement that was found for it, with no symmetry number or entropy of conformers, so values are for one bond. Changes of conformer and of hydrogen bonds, the moves of protons away from an intermediate's centre or within the reactants' and products' complexes, and a metal's uptake of water are all taken to be fast.", "barriers_and_rates": "The barrier is the largest rise in free energy along the path, from the separate reactants, their complex, or any intermediate that is reached before that rise's top. B3LYP-D4, with estimated thermal terms, judges which minima off the path are so reached. But where such a minimum seemed deep enough to raise the barrier, and its way in lay within about 30 kJ/mol of that top, ωB97M-V at 25 °C settles it for all methods. Every method's barrier is along the path that is lowest by ωB97M-V, which needn't be its own lowest. Rates are Eyring's, with no tunnelling or recrossing. The continuum is that of pure water at 25 °C at every temperature, which is a rough stand-in for a hot or concentrated bath, and its own entropy is counted in the energy. Bringing molecules together costs a gas's entropy here, so a barrier from the separate reactants probably grows too fast with temperature, by roughly 15 kJ/mol in 100 K, and these rates give no reliable activation energy."}, "known_errors": "These calculations missed their check against measurements, in every method. On 31 measured rates of molecules in water, ωB97M-V's barriers are 13 kJ/mol (17%) off on average, which is over a hundredfold in rate. It orders 49 of 53 clearly different pairs of molecules' rates rightly, but its differences are about as far off as the measured ones are large. Against 19 etch rates of Si, Ge and their compounds, each taken as one site's barrier, it's 27 kJ/mol (30%) off, and orders only 16 of 21 clear pairs rightly, so it doesn't predict selectivities. Its 22 activation energies are 30 kJ/mol (51%) too low on average. No molecule tested an oxidation, fluoride's attack on Si, or any bond of Si or Ge but Si–O, and nothing tested HfO₂, ZrO₂, a low-k film or any III–V compound but AlN. For four reactions of fluoroborates, ωB97M-V's barriers are 16 kJ/mol (17%) off on average. In our own tests, three new searches in place of the one, with an earlier and less thorough way of following them up, moved 102 barriers by 4 kJ/mol (6%) on average, 13 of them by over 10, and by at most 26. Converging and vibrating the structures again in a triple-zeta basis on every atom moved 21 smaller cases' barriers by 1.2 kJ/mol (1.4%) on average, and by at most 4. The forces leave out the grid's response. Adding it, on a finer grid, moved 34 structures' free energies by 0.3 kJ/mol on average (0.4% of a typical barrier), and by at most 3.", "separate_reactants": {"about": "The zero of every level is the cluster alone at 1 mol/L, and the etchant together with its waters at 7.9 mol/L, which is pure water's 55.3 shared among such clusters, each in the continuum.", "cluster": {"centre": "B2", "centre's_charge": 0.99, "centre's_neighbours": [{"atoms": "B2–O4", "group": "O(Si), which leaves", "length_ang": 1.375, "bond_order": 0.94, "charge": -0.89, "hydrogen_bonds_accepted": 0}, {"atoms": "B2–O1", "group": "OH", "length_ang": 1.367, "bond_order": 1.01, "charge": -0.75, "hydrogen_bonds_accepted": 0, "angle_from_the_leaving_atom": 121}, {"atoms": "B2–O3", "group": "OH", "length_ang": 1.369, "bond_order": 1.0, "charge": -0.75, "hydrogen_bonds_accepted": 0, "angle_from_the_leaving_atom": 119}], "highest_filled_eV": -11.565, "lowest_empty_eV": 0.49}, "etchant_with_its_waters": {"molecules": "7 H₂O", "highest_filled_eV": -11.264}}, "mechanism": "associative: the centre takes a new group, and the bond breaks afterwards", "lowest_path_found": [{"point": "the reactants' complex", "molecules": "BSiH₅O₆ + 7 H₂O", "free_energy_at_25_C_kJ_per_mol": {"ωB97M-V": 6.1, "PBE0-D3(BJ)": 0.4, "r²SCAN-D4": -2.4, "LC-ωPBE-D3(BJ)": 9.0, "ωB97M-V in C-PCM": 5.9}, "energy_without_thermal_terms_by_ωB97M-V_kJ_per_mol": -63.0, "centre": "B6", "centre's_charge": 0.96, "centre's_neighbours": [{"atoms": "B6–O5", "group": "O(Si), which leaves", "length_ang": 1.362, "bond_order": 0.96, "charge": -0.87, "hydrogen_bonds_accepted": 0}, {"atoms": "B6–O7", "group": "OH", "length_ang": 1.361, "bond_order": 1.05, "charge": -0.76, "hydrogen_bonds_accepted": 0, "angle_from_the_leaving_atom": 121}, {"atoms": "B6–O8", "group": "OH", "length_ang": 1.383, "bond_order": 0.96, "charge": -0.72, "hydrogen_bonds_accepted": 1, "angle_from_the_leaving_atom": 119}]}, {"point": "saddle 1", "what": "Between the two ends of its descents, B6–O15 forms.", "unstable_mode_per_cm": "236i", "that_mode_mostly_changes": ["B6–O15"], "free_energy_at_25_C_kJ_per_mol": {"ωB97M-V": 35.1, "PBE0-D3(BJ)": 33.5, "r²SCAN-D4": 28.9, "LC-ωPBE-D3(BJ)": 38.5, "ωB97M-V in C-PCM": 32.6}, "energy_without_thermal_terms_by_ωB97M-V_kJ_per_mol": -33.0, "centre": "B6", "centre's_charge": 0.91, "centre's_neighbours": [{"atoms": "B6–O5", "group": "O(Si), which leaves", "length_ang": 1.398, "bond_order": 0.88, "charge": -0.87, "hydrogen_bonds_accepted": 0}, {"atoms": "B6–O7", "group": "OH", "length_ang": 1.409, "bond_order": 0.89, "charge": -0.73, "hydrogen_bonds_accepted": 1, "angle_from_the_leaving_atom": 116}, {"atoms": "B6–O8", "group": "OH", "length_ang": 1.386, "bond_order": 0.97, "charge": -0.79, "hydrogen_bonds_accepted": 0, "angle_from_the_leaving_atom": 119}, {"atoms": "B6–O15", "group": "OH₂", "length_ang": 2.009, "bond_order": 0.28, "charge": -0.72, "hydrogen_bonds_accepted": 0, "angle_from_the_leaving_atom": 101}]}, {"point": "intermediate 1", "what": "an adduct", "molecules": "BSiH₇O₇ + 6 H₂O", "free_energy_at_25_C_kJ_per_mol": {"ωB97M-V": 27.2, "PBE0-D3(BJ)": 22.9, "r²SCAN-D4": 19.2, "LC-ωPBE-D3(BJ)": 25.6, "ωB97M-V in C-PCM": 30.2}, "energy_without_thermal_terms_by_ωB97M-V_kJ_per_mol": -42.9, "centre": "B6", "centre's_charge": 0.89, "centre's_neighbours": [{"atoms": "B6–O5", "group": "O(Si), which leaves", "length_ang": 1.445, "bond_order": 0.8, "charge": -0.9, "hydrogen_bonds_accepted": 0}, {"atoms": "B6–O7", "group": "OH", "length_ang": 1.449, "bond_order": 0.82, "charge": -0.76, "hydrogen_bonds_accepted": 1, "angle_from_the_leaving_atom": 111}, {"atoms": "B6–O8", "group": "OH", "length_ang": 1.426, "bond_order": 0.89, "charge": -0.82, "hydrogen_bonds_accepted": 0, "angle_from_the_leaving_atom": 114}, {"atoms": "B6–O15", "group": "OH₂", "length_ang": 1.618, "bond_order": 0.53, "charge": -0.64, "hydrogen_bonds_accepted": 0, "angle_from_the_leaving_atom": 108}]}, {"point": "saddle 2", "what": "Between the two ends of its descents, H28 moves from O10 to O12.", "unstable_mode_per_cm": "511i", "that_mode_mostly_changes": ["O10–H28", "O12–H28"], "free_energy_at_25_C_kJ_per_mol": {"ωB97M-V": 25.9, "PBE0-D3(BJ)": 16.6, "r²SCAN-D4": 10.4, "LC-ωPBE-D3(BJ)": 20.5, "ωB97M-V in C-PCM": 31.6}, "energy_without_thermal_terms_by_ωB97M-V_kJ_per_mol": -41.4, "note": "By ωB97M-V, with the thermal terms, it lies under a neighbouring minimum, and so is no barrier from that side.", "centre": "B6", "centre's_charge": 0.88, "centre's_neighbours": [{"atoms": "B6–O5", "group": "O(Si), which leaves", "length_ang": 1.463, "bond_order": 0.77, "charge": -0.89, "hydrogen_bonds_accepted": 1}, {"atoms": "B6–O7", "group": "OH", "length_ang": 1.458, "bond_order": 0.82, "charge": -0.76, "hydrogen_bonds_accepted": 1, "angle_from_the_leaving_atom": 109}, {"atoms": "B6–O8", "group": "OH", "length_ang": 1.473, "bond_order": 0.77, "charge": -0.75, "hydrogen_bonds_accepted": 2, "angle_from_the_leaving_atom": 108}, {"atoms": "B6–O10", "group": "OH", "length_ang": 1.517, "bond_order": 0.68, "charge": -0.67, "hydrogen_bonds_accepted": 1, "angle_from_the_leaving_atom": 109}], "other_changing_bonds": [{"atoms": "O10–H28", "length_ang": 1.245, "bond_order": 0.38}, {"atoms": "O12–H28", "length_ang": 1.177, "bond_order": 0.45}]}, {"point": "intermediate 2", "what": "an adduct", "molecules": "BSiH₆O₇⁻ + H₃O⁺ + 5 H₂O", "free_energy_at_25_C_kJ_per_mol": {"ωB97M-V": 32.5, "PBE0-D3(BJ)": 23.2, "r²SCAN-D4": 17.4, "LC-ωPBE-D3(BJ)": 27.5, "ωB97M-V in C-PCM": 39.4}, "energy_without_thermal_terms_by_ωB97M-V_kJ_per_mol": -40.7, "centre": "B6", "centre's_charge": 0.88, "centre's_neighbours": [{"atoms": "B6–O5", "group": "O(Si), which leaves", "length_ang": 1.471, "bond_order": 0.76, "charge": -0.89, "hydrogen_bonds_accepted": 1}, {"atoms": "B6–O7", "group": "OH", "length_ang": 1.465, "bond_order": 0.81, "charge": -0.76, "hydrogen_bonds_accepted": 1, "angle_from_the_leaving_atom": 108}, {"atoms": "B6–O8", "group": "OH", "length_ang": 1.482, "bond_order": 0.75, "charge": -0.75, "hydrogen_bonds_accepted": 2, "angle_from_the_leaving_atom": 108}, {"atoms": "B6–O10", "group": "OH", "length_ang": 1.494, "bond_order": 0.73, "charge": -0.72, "hydrogen_bonds_accepted": 1, "angle_from_the_leaving_atom": 110}]}, {"point": "saddle 3", "what": "Between the two ends of its descents, H27 moves from O13 to O5.", "unstable_mode_per_cm": "472i", "that_mode_mostly_changes": ["O13–H27", "O5–H27"], "free_energy_at_25_C_kJ_per_mol": {"ωB97M-V": 41.6, "PBE0-D3(BJ)": 35.4, "r²SCAN-D4": 28.4, "LC-ωPBE-D3(BJ)": 37.5, "ωB97M-V in C-PCM": 43.9}, "energy_without_thermal_terms_by_ωB97M-V_kJ_per_mol": -20.4, "centre": "B6", "centre's_charge": 0.89, "centre's_neighbours": [{"atoms": "B6–O5", "group": "OH(Si), which leaves", "length_ang": 1.564, "bond_order": 0.58, "charge": -0.82, "hydrogen_bonds_accepted": 0}, {"atoms": "B6–O7", "group": "OH", "length_ang": 1.463, "bond_order": 0.8, "charge": -0.77, "hydrogen_bonds_accepted": 1, "angle_from_the_leaving_atom": 102}, {"atoms": "B6–O8", "group": "OH", "length_ang": 1.437, "bond_order": 0.86, "charge": -0.8, "hydrogen_bonds_accepted": 0, "angle_from_the_leaving_atom": 110}, {"atoms": "B6–O11", "group": "OH", "length_ang": 1.46, "bond_order": 0.8, "charge": -0.77, "hydrogen_bonds_accepted": 1, "angle_from_the_leaving_atom": 108}], "other_changing_bonds": [{"atoms": "O5–H27", "length_ang": 1.168, "bond_order": 0.44}, {"atoms": "O13–H27", "length_ang": 1.249, "bond_order": 0.38}]}, {"point": "intermediate 3", "what": "an adduct", "molecules": "BSiH₇O₇ + 6 H₂O", "free_energy_at_25_C_kJ_per_mol": {"ωB97M-V": 39.7, "PBE0-D3(BJ)": 35.7, "r²SCAN-D4": 30.3, "LC-ωPBE-D3(BJ)": 37.5, "ωB97M-V in C-PCM": 43.9}, "energy_without_thermal_terms_by_ωB97M-V_kJ_per_mol": -26.3, "centre": "B6", "centre's_charge": 0.9, "centre's_neighbours": [{"atoms": "B6–O5", "group": "OH(Si), which leaves", "length_ang": 1.675, "bond_order": 0.47, "charge": -0.79, "hydrogen_bonds_accepted": 0}, {"atoms": "B6–O7", "group": "OH", "length_ang": 1.438, "bond_order": 0.85, "charge": -0.75, "hydrogen_bonds_accepted": 1, "angle_from_the_leaving_atom": 105}, {"atoms": "B6–O8", "group": "OH", "length_ang": 1.429, "bond_order": 0.85, "charge": -0.74, "hydrogen_bonds_accepted": 1, "angle_from_the_leaving_atom": 106}, {"atoms": "B6–O10", "group": "OH", "length_ang": 1.434, "bond_order": 0.86, "charge": -0.75, "hydrogen_bonds_accepted": 1, "angle_from_the_leaving_atom": 105}]}, {"point": "saddle 4", "what": "Between the two ends of its descents, B6–O5 breaks.", "unstable_mode_per_cm": "164i", "that_mode_mostly_changes": ["O5–B6"], "free_energy_at_25_C_kJ_per_mol": {"ωB97M-V": 38.6, "PBE0-D3(BJ)": 36.5, "r²SCAN-D4": 31.4, "LC-ωPBE-D3(BJ)": 39.2, "ωB97M-V in C-PCM": 42.0}, "energy_without_thermal_terms_by_ωB97M-V_kJ_per_mol": -26.0, "note": "By ωB97M-V, with the thermal terms, it lies under a neighbouring minimum, and so is no barrier from that side.", "centre": "B6", "centre's_charge": 0.92, "centre's_neighbours": [{"atoms": "B6–O5", "group": "OH(Si), which leaves", "length_ang": 1.869, "bond_order": 0.34, "charge": -0.82, "hydrogen_bonds_accepted": 0}, {"atoms": "B6–O7", "group": "OH", "length_ang": 1.414, "bond_order": 0.9, "charge": -0.74, "hydrogen_bonds_accepted": 1, "angle_from_the_leaving_atom": 102}, {"atoms": "B6–O8", "group": "OH", "length_ang": 1.408, "bond_order": 0.89, "charge": -0.73, "hydrogen_bonds_accepted": 1, "angle_from_the_leaving_atom": 103}, {"atoms": "B6–O10", "group": "OH", "length_ang": 1.41, "bond_order": 0.9, "charge": -0.73, "hydrogen_bonds_accepted": 1, "angle_from_the_leaving_atom": 101}]}, {"point": "the products' complex", "molecules": "SiH₄O₄ + BH₃O₃ + 6 H₂O", "free_energy_at_25_C_kJ_per_mol": {"ωB97M-V": 9.7, "PBE0-D3(BJ)": -0.2, "r²SCAN-D4": -0.8, "LC-ωPBE-D3(BJ)": 11.2, "ωB97M-V in C-PCM": 11.9}, "energy_without_thermal_terms_by_ωB97M-V_kJ_per_mol": -60.6, "centre": "B6", "centre's_charge": 0.97, "centre's_neighbours": [{"atoms": "B6–O5", "group": "OH(Si), which leaves", "length_ang": 3.531, "bond_order": 0, "charge": -0.91, "hydrogen_bonds_accepted": 1}, {"atoms": "B6–O7", "group": "OH", "length_ang": 1.372, "bond_order": 0.99, "charge": -0.74, "hydrogen_bonds_accepted": 1}, {"atoms": "B6–O8", "group": "OH", "length_ang": 1.374, "bond_order": 1.0, "charge": -0.75, "hydrogen_bonds_accepted": 0}, {"atoms": "B6–O10", "group": "OH", "length_ang": 1.371, "bond_order": 1.0, "charge": -0.75, "hydrogen_bonds_accepted": 1}]}], "barrier": {"at_25_C_kJ_per_mol": {"ωB97M-V": 41.6, "PBE0-D3(BJ)": 36.5, "r²SCAN-D4": 33.8, "LC-ωPBE-D3(BJ)": 39.2, "ωB97M-V in C-PCM": 43.9}, "range_over_the_methods_kJ_per_mol": 10.1, "that_range_as_percent_of_ωB97M-V's_barrier": 24, "by_ωB97M-V_it_runs": "from the separate reactants to saddle 3", "its_parts_by_ωB97M-V_kJ_per_mol": {"energy_in_a_vacuum": -4.6, "the_continuum": -15.8, "zero_point_energy": 4.0, "thermal_enthalpy": -6.8, "minus_T_times_entropy": 64.9}, "the_same_rise_by_the_structures'_B3LYP-D4_kJ_per_mol": 25.9}, "rates": [{"celsius": 25, "barrier_by_ωB97M-V_kJ_per_mol": 41.6, "log10_of_the_rate_per_second_in_pure_water": {"ωB97M-V": 5.5, "PBE0-D3(BJ)": 6.4, "r²SCAN-D4": 6.9, "LC-ωPBE-D3(BJ)": 5.9, "ωB97M-V in C-PCM": 5.1}}, {"celsius": 80, "barrier_by_ωB97M-V_kJ_per_mol": 53.5, "log10_of_the_rate_per_second_in_pure_water": {"ωB97M-V": 5.0, "PBE0-D3(BJ)": 5.8, "r²SCAN-D4": 6.6, "LC-ωPBE-D3(BJ)": 5.4, "ωB97M-V in C-PCM": 4.6}}, {"celsius": 160, "barrier_by_ωB97M-V_kJ_per_mol": 70.8, "log10_of_the_rate_per_second_in_pure_water": {"ωB97M-V": 4.4, "PBE0-D3(BJ)": 5.2, "r²SCAN-D4": 5.9, "LC-ωPBE-D3(BJ)": 4.9, "ωB97M-V in C-PCM": 4.1}}], "net_reaction": {"about": "That bond's reaction with the neutral reagent, between separate molecules in the continuum with no explicit water, each at 1 mol/L but for water, which is pure. Against eight measured equilibria, ωB97M-V's net reactions are 28 kJ/mol (109%) too favourable for the four in which HF replaces a borate's OH, and 6 (47%) off on average for the rest.", "smiles": "O + OB(O)O[Si](O)(O)O >> OB(O)O + O[Si](O)(O)O", "free_energy_at_25_C_kJ_per_mol": {"ωB97M-V": -10.5, "PBE0-D3(BJ)": -11.5, "r²SCAN-D4": -11.2, "LC-ωPBE-D3(BJ)": -10.7, "CCSD(T)": -9.6, "ωB97M-V in C-PCM": -9.5}, "energy_without_thermal_terms_by_ωB97M-V_kJ_per_mol": 4.2}, "other_saddles_or_held_points": {"about": "These are the structures' own B3LYP-D4 energies, with no thermal terms, above the reactants' complex. None is on the paths above.", "list": [{"between": ["the products' complex", "intermediate 2"], "is_a_saddle": true, "energy_kJ_per_mol": 58.3, "changing_bonds_ang": ["O–B 1.66", "O–H 1.17", "O–H 1.25"]}, {"between": ["the products' complex", "intermediate 1"], "is_a_saddle": true, "energy_kJ_per_mol": 67.5, "changing_bonds_ang": ["O–B 1.56", "O–H 1.27", "O–H 1.46", "O–H 1.05", "O–H 1.15"]}]}, "starts_in_the_search": 10129, "series": ["B–OSi(OH)₃, with OH or F on the centre, in which what changes is the number of F groups on the centre", "B(OH)₂ bound to a bridge, in which what changes is the group that leaves", "B(OH)₂–OSi(OH)₃ with each etchant"], "structures_ang": {"the separate cluster": ["O 2.422 1.452 0.560", "B 1.533 0.458 0.258", "O 1.956 -0.838 0.142", "O 0.203 0.745 0.060", "Si -1.135 -0.137 -0.262", "O -1.400 -1.011 1.094", "O -0.992 -1.056 -1.603", "O -2.360 0.864 -0.652", "H 2.009 2.328 0.617", "H 2.907 -0.954 0.293", "H -2.158 -1.614 1.121", "H -0.351 -1.783 -1.606", "H -2.633 1.546 -0.021"], "the reactants' complex": ["O -2.984 -0.096 -0.045", "Si -1.532 0.067 0.664", "O -1.774 -0.263 2.239", "O -0.920 1.581 0.494", "O -0.409 -0.953 0.068", "B -0.005 -1.953 -0.764", "O 1.109 -2.688 -0.494", "O -0.733 -2.198 -1.914", "O -3.214 1.113 -2.431", "O -0.744 0.247 -3.269", "O 2.337 -1.524 1.624", "O 0.608 -0.532 3.516", "O 2.631 0.939 0.562", "O 0.844 1.662 -1.540", "O 1.003 2.086 2.541", "H -0.374 -2.929 -2.441", "H -0.958 -0.405 2.782", "H -0.282 1.710 -0.258", "H 1.581 -2.362 0.315", "H 1.258 -0.995 2.930", "H -3.124 0.341 -0.929", "H -2.365 0.835 -2.851", "H -0.517 0.177 -4.209", "H -0.747 -0.673 -2.922", "H 3.197 -1.872 1.905", "H -3.910 0.738 -2.991", "H 2.522 -0.640 1.200", "H 0.708 -0.921 4.398", "H 2.077 1.076 -0.235", "H 0.897 1.252 3.047", "H 1.064 2.523 -1.927", "H 0.353 1.169 -2.244", "H 2.148 1.423 1.271", "H 0.256 2.064 1.907"], "saddle 1": ["O -2.468 1.633 -0.948", "Si -1.106 0.979 -0.313", "O -0.004 0.821 -1.518", "O -0.508 1.955 0.859", "O -1.568 -0.449 0.256", "B -1.366 -1.634 0.969", "O -1.099 -1.480 2.343", "O -2.063 -2.769 0.584", "O 2.486 1.565 -0.884", "O 2.357 -0.357 1.148", "O 0.141 -1.761 -2.411", "O -2.381 -2.820 -2.158", "O 1.531 3.763 0.374", "O 0.463 0.626 2.958", "O 0.469 -2.149 0.334", "H -2.386 2.439 -1.478", "H 0.941 1.078 -1.338", "H -0.156 1.533 1.691", "H -1.074 -2.325 2.816", "H -2.252 -2.781 -0.384", "H 2.303 2.461 -0.500", "H 3.179 1.680 -1.551", "H 2.472 0.322 0.447", "H 1.845 0.087 1.855", "H 0.760 -1.909 -3.141", "H 0.125 -0.787 -2.249", "H -3.028 -2.177 -2.485", "H -1.501 -2.427 -2.367", "H 0.718 3.234 0.550", "H 1.241 4.497 -0.188", "H 0.408 0.962 3.865", "H -0.114 -0.178 2.910", "H 1.168 -1.495 0.602", "H 0.467 -2.138 -0.649"], "intermediate 1": ["O -2.494 1.663 -1.020", "Si -1.169 0.986 -0.327", "O -0.085 0.925 -1.560", "O -0.612 1.975 0.862", "O -1.533 -0.468 0.239", "B -1.068 -1.719 0.796", "O -0.899 -1.604 2.230", "O -1.864 -2.842 0.426", "O 2.403 1.671 -0.883", "O 2.238 -0.330 1.036", "O 0.238 -1.637 -2.437", "O -2.271 -2.801 -2.377", "O 1.346 3.852 0.308", "O 0.421 0.602 2.915", "O 0.413 -1.994 0.207", "H -3.320 1.663 -0.515", "H 0.853 1.199 -1.374", "H -0.247 1.539 1.680", "H -0.689 -2.454 2.642", "H -2.072 -2.840 -0.532", "H 2.205 2.553 -0.474", "H 3.103 1.813 -1.537", "H 2.373 0.377 0.364", "H 1.783 0.110 1.787", "H 0.956 -1.786 -3.070", "H 0.163 -0.659 -2.315", "H -2.925 -2.134 -2.638", "H -1.398 -2.373 -2.534", "H 1.734 4.145 1.146", "H 0.589 3.273 0.563", "H 0.356 0.872 3.843", "H -0.087 -0.251 2.818", "H 1.129 -1.340 0.520", "H 0.432 -1.985 -0.790"], "saddle 2": ["O 1.545 1.955 2.290", "Si 0.255 1.252 1.571", "O -0.839 2.397 1.110", "O -0.349 0.261 2.712", "O 0.676 0.410 0.235", "B 0.609 0.765 -1.182", "O 1.765 1.582 -1.526", "O -0.687 1.415 -1.439", "O 2.852 3.268 0.300", "O 0.638 -0.504 -2.013", "O -2.239 -1.379 1.741", "O -1.161 -2.074 -1.615", "O 1.889 -1.999 0.757", "O -0.478 -3.267 0.644", "O -2.775 -0.160 -0.738", "H 2.086 2.512 1.673", "H -1.029 2.340 0.148", "H -1.078 -0.349 2.411", "H 1.773 1.845 -2.458", "H -0.734 1.829 -2.312", "H -0.422 -4.231 0.729", "H 2.470 2.720 -0.434", "H 2.509 4.163 0.154", "H 1.498 -0.950 -1.964", "H -2.526 -0.928 0.917", "H -1.689 -2.129 1.425", "H -1.907 -1.470 -1.333", "H -0.267 -1.333 -1.807", "H 0.445 -2.912 0.767", "H 1.514 -1.103 0.572", "H -0.926 -2.612 -0.800", "H 2.307 -1.923 1.628", "H -3.618 0.090 -1.146", "H -2.106 0.519 -1.019"], "intermediate 2": ["O 1.567 1.956 2.284", "Si 0.278 1.249 1.566", "O -0.818 2.392 1.105", "O -0.321 0.262 2.715", "O 0.695 0.402 0.234", "B 0.626 0.756 -1.192", "O 1.770 1.613 -1.513", "O -0.682 1.411 -1.431", "O 2.832 3.317 0.297", "O 0.663 -0.483 -2.026", "O -2.238 -1.367 1.762", "O -1.181 -2.084 -1.590", "O 1.856 -2.019 0.763", "O -0.502 -3.267 0.617", "O -2.741 -0.179 -0.751", "H 2.094 2.529 1.670", "H -1.005 2.329 0.143", "H -1.056 -0.344 2.421", "H 1.800 1.853 -2.450", "H -0.736 1.821 -2.306", "H -0.450 -4.233 0.671", "H 2.454 2.759 -0.433", "H 2.460 4.201 0.160", "H 1.534 -0.907 -1.994", "H -2.524 -0.918 0.938", "H -1.702 -2.126 1.444", "H -1.916 -1.449 -1.304", "H -0.352 -1.430 -1.790", "H 0.422 -2.915 0.753", "H 1.495 -1.117 0.572", "H -0.937 -2.624 -0.764", "H 2.265 -1.948 1.639", "H -3.577 0.050 -1.186", "H -2.073 0.509 -1.024"], "saddle 3": ["O -2.754 -0.320 0.265", "Si -1.392 0.241 0.949", "O -1.445 -0.178 2.519", "O -1.219 1.858 0.805", "O -0.044 -0.411 0.222", "B 0.285 -1.906 -0.100", "O 0.619 -1.843 -1.523", "O -0.831 -2.742 0.248", "O -3.066 0.332 -2.306", "O -0.403 0.230 -2.915", "O 1.404 -2.307 0.749", "O 1.091 -0.978 3.096", "O 1.880 1.020 -0.085", "O 0.109 2.511 -1.496", "O 2.254 1.444 2.498", "H -1.624 -2.510 -0.255", "H -0.577 -0.471 2.895", "H -0.826 2.208 -0.032", "H 0.715 -2.725 -1.909", "H 1.264 -1.545 2.294", "H -2.931 -0.059 -0.682", "H -3.357 1.249 -2.426", "H -0.015 -0.559 -2.445", "H -0.150 0.139 -3.846", "H 2.243 -1.995 0.382", "H -2.122 0.318 -2.606", "H 0.892 0.270 0.062", "H 1.338 -1.511 3.867", "H 1.495 1.793 -0.561", "H 1.902 0.573 2.808", "H 0.057 3.329 -2.012", "H -0.068 1.765 -2.122", "H 2.106 1.304 0.850", "H 3.171 1.478 2.811"], "intermediate 3": ["O 1.236 0.559 2.306", "Si 0.149 1.086 1.223", "O 0.222 2.694 1.043", "O -1.326 0.614 1.706", "O 0.548 0.396 -0.260", "B 0.066 0.762 -1.822", "O 1.177 1.465 -2.406", "O -1.100 1.578 -1.702", "O 1.828 3.628 -0.869", "O -0.275 -0.504 -2.400", "O 0.788 -1.912 3.212", "O -1.933 -1.995 -0.777", "O 1.929 -1.744 -0.204", "O -0.148 -3.078 0.914", "O -3.142 0.532 -0.264", "H 1.093 -0.353 2.686", "H 0.861 3.083 0.382", "H -2.075 0.609 1.055", "H 1.955 0.901 -2.528", "H -0.894 2.504 -1.509", "H -0.252 -4.040 0.870", "H 1.689 2.872 -1.494", "H 2.769 3.602 -0.640", "H 0.503 -1.026 -2.642", "H 0.372 -2.370 2.442", "H 0.114 -1.922 3.909", "H -2.530 -1.290 -0.459", "H -1.330 -1.512 -1.393", "H 1.271 -2.359 0.211", "H 1.143 -0.446 -0.232", "H -0.874 -2.692 0.348", "H 2.664 -1.686 0.427", "H -3.961 1.049 -0.236", "H -2.534 0.992 -0.896"], "saddle 4": ["O 1.245 0.572 2.379", "Si 0.179 1.075 1.255", "O 0.236 2.690 1.088", "O -1.303 0.603 1.737", "O 0.586 0.408 -0.214", "B 0.040 0.803 -1.958", "O 1.163 1.504 -2.455", "O -1.114 1.584 -1.762", "O 1.801 3.651 -0.860", "O -0.252 -0.489 -2.444", "O 0.787 -1.927 3.242", "O -1.924 -1.985 -0.793", "O 1.937 -1.818 -0.199", "O -0.189 -3.076 0.949", "O -3.117 0.522 -0.254", "H 1.103 -0.344 2.745", "H 0.854 3.080 0.412", "H -2.042 0.598 1.078", "H 1.928 0.937 -2.632", "H -0.916 2.515 -1.589", "H -0.315 -4.036 0.916", "H 1.669 2.906 -1.496", "H 2.747 3.639 -0.645", "H 0.537 -0.992 -2.689", "H 0.358 -2.369 2.470", "H 0.124 -1.947 3.949", "H -2.512 -1.269 -0.482", "H -1.317 -1.516 -1.411", "H 1.261 -2.401 0.229", "H 1.148 -0.434 -0.204", "H -0.895 -2.683 0.363", "H 2.682 -1.792 0.420", "H -3.957 1.005 -0.241", "H -2.532 0.985 -0.902"], "the products' complex": ["O 1.533 2.112 2.943", "Si 0.642 1.072 2.040", "O -0.450 1.874 1.113", "O -0.165 0.045 3.001", "O 1.770 0.324 1.115", "B 1.515 0.407 -2.406", "O 2.052 1.225 -1.445", "O 1.348 0.971 -3.648", "O 0.510 3.451 -0.819", "O 1.141 -0.897 -2.205", "O -2.232 -1.314 2.039", "O -1.662 -1.402 -1.766", "O 1.479 -2.141 0.204", "O -1.047 -3.080 0.259", "O -2.566 0.548 -0.006", "H 1.062 2.765 3.482", "H -0.107 2.515 0.428", "H -0.942 -0.480 2.647", "H 2.036 0.861 -0.527", "H 0.991 0.349 -4.299", "H -1.286 -4.006 0.098", "H 1.048 4.194 -0.506", "H 1.153 2.793 -1.167", "H 1.354 -1.293 -1.324", "H -2.545 -0.679 1.357", "H -1.852 -2.051 1.509", "H -1.987 -0.649 -1.221", "H -0.753 -1.154 -2.029", "H 0.607 -2.607 0.296", "H 1.649 -0.638 0.885", "H -1.336 -2.569 -0.546", "H 2.171 -2.807 0.329", "H -3.297 1.156 -0.194", "H -1.834 1.103 0.360"]}, "run_times": ["search by a learned potential (OrbMol-v2) plus a model of solvation (34 atoms): 875 s on 32 vCPUs (Intel Xeon).", "convergence of saddles, with the descents to their ends, by B3LYP-D4 in C-PCM water, in PySCF, 6 runs (34 atoms): 730 to 994 s each on 16 vCPUs (AMD EPYC, Intel Xeon).", "relaxation of the lowest candidates by B3LYP-D4 in C-PCM water, in PySCF, 5 runs (34 atoms): 537 to 682 s each on 16 vCPUs (AMD EPYC, Intel Xeon).", "vibrations by B3LYP-D4 in C-PCM water, in PySCF, 9 runs (34 atoms): 989 to 1,763 s each on 32 vCPUs (AMD EPYC, Intel Xeon).", "def2-TZVPD single points in PySCF, in four functionals in SMD water, and in ωB97M-V also in C-PCM and a vacuum, 11 runs (34 atoms): 921 to 1,359 s each on 8 vCPUs (AMD EPYC, Intel Xeon).", "search by a learned potential (OrbMol-v2) plus a model of solvation, 2 runs (13 to 21 atoms): 172 to 900 s each on 16 vCPUs (AMD EPYC).", "relaxation of the lowest candidates by B3LYP-D4 in C-PCM water, in PySCF, 5 runs (3 to 21 atoms): 17 to 242 s each on 4 vCPUs (AMD EPYC).", "vibrations by B3LYP-D4 in C-PCM water, in PySCF, 2 runs (13 to 21 atoms): 165 to 243 s each on 16 vCPUs (AMD EPYC).", "search by a learned potential (OrbMol-v2) plus a model of solvation, 3 runs (3 to 9 atoms): 10 to 208 s each on 4 vCPUs (AMD EPYC).", "vibrations by B3LYP-D4 in C-PCM water, in PySCF, 3 runs (3 to 9 atoms): 7 to 62 s each on 4 vCPUs (AMD EPYC).", "def2-TZVPD single points in PySCF, in four functionals in SMD water, and in ωB97M-V also in C-PCM and a vacuum, 5 runs (3 to 21 atoms): 18 to 243 s each on 4 vCPUs (AMD EPYC, Intel Xeon)."]}